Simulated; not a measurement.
{"formula": "Y4C2Se", "space_group": "R-3m", "property": "plasma frequency and Fermi velocity", "method": {"name": "r²SCAN+rVV10", "program": "The DFT code and BoltzTraP2 26.3.1", "known_error": "In our tests on 28 metals, its plasma frequencies missed the measured ones by 13% in the median and were mostly too high, most of all in the magnets Fe and FeSn, at 1.7 and 2.6 times the measured."}, "notes": ["BoltzTraP2 interpolated the bands from 420 irreducible k-points. The sums over the Fermi surface are at 300 K, without spin–orbit coupling. The plasma frequency is Drude's, unscreened. All electrons are taken to have one mean free path λ, which isn't calculated. Correlations that make electrons heavier are left out."], "structure": {"cell": {"a": 3.693, "c": 38.429}, "sites": [["Y", "6c", 0, 0, 0.1196], ["Y", "6c", 0, 0, 0.2831], ["C", "6c", 0, 0, 0.4199], ["Se", "3a", 0, 0, 0]], "relaxed_in": "r²SCAN+rVV10", "starting_structure": "a calculated one from the Alexandria database"}, "values": {"plasma_frequency_eV": 2.36, "rms_fermi_velocity_1e5_m_per_s": 3.47, "resistivity_times_mean_free_path_1e-16_ohm_m2": 31.5, "lowest_plasma_frequency_eV": 0.8, "highest_plasma_frequency_eV": 2.83, "resistivity_times_mean_free_path_along_best_axis_1e-16_ohm_m2": 21.8, "resistivity_times_mean_free_path_along_worst_axis_1e-16_ohm_m2": 301}, "ground_state": {"method": "r²SCAN+rVV10", "program": "dft", "energy_above_hull_meV_per_atom": 26, "magnetic_order": "none"}, "notes_on_the_results": {"notes": ["The plasma frequency is 2.83 eV in the ab plane and 0.80 along c, with a root mean square of 2.36. On their own k-mesh, these sums have 0.38 states per eV and atom at the Fermi level.", "The resistivity times λ is 21.8 × 10⁻¹⁶ Ω m² in the ab plane and 301 along c, with a harmonic mean of 31.5."]}, "run_times": {"this_property": ["r²SCAN+rVV10 single point with band energies (7 atoms, 289 k-points, bands at 72 k-points): 17 s on 4 vCPUs (AMD EPYC).", "r²SCAN+rVV10 single point with band energies, 4 runs (7 atoms, 289 k-points): from 7 s (bands at 160 k-points) to 12 s (bands at 420 k-points) on 16 vCPUs (AMD EPYC), summing to 40 s.", "BoltzTraP2, band interpolation and Boltzmann transport, 3 runs (7 atoms, 4 bands): from 3 s (72 irreducible k-points) to 5 s (420 irreducible k-points) on 4 vCPUs, summing to 11 s.", "Together these used 13 vCPU-minutes."]}}